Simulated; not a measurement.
{"formula": "TaIrGe", "space_group": "F-43m", "property": "infrared spectrum", "method": {"name": "r²SCAN, from the harmonic vibrations at Γ and the Born charges", "program": "dft", "known_error": "In our tests of r²SCAN on 200 measured infrared and Raman lines of 41 crystals, half of the frequencies were within 1.6% and nine in ten within 7%, soft ones worst, but no intensity was compared with a measurement."}, "notes": ["By symmetry, the optical modes are 2T2, seen in both Raman and infrared spectra.", "Only a few kinds of bond are examined in naming a mode's motion, so it may also stretch others.", "The lines are at their harmonic, transverse frequencies. Stability away from Γ wasn't calculated. Intensities are areas, averaged over directions and for a mole of the formula as it's written. A relative one has the largest as 100. Only the main shares of the kinetic energy are given.", "The values leave out spin–orbit coupling.", "The remaining notes are on the crystal's structure and ground state.", "In an intermetallic compound, boride, carbide or silicide of a transition metal, the gap in r²SCAN can be too wide as well as too narrow."], "structure": {"cell": {"a": 5.984}, "sites": [["Ta", "4a", 0, 0, 0], ["Ir", "4c", 0.25, 0.25, 0.25], ["Ge", "4b", 0.5, 0.5, 0.5]], "relaxed_in": "r²SCAN", "starting_structure": "a calculated one from the Alexandria database"}, "values": {"infrared_active_lines": 2, "strongest_line_cm-1": 208, "its_intensity_km_per_mol": 766, "total_intensity_km_per_mol": 971, "highest_polar_longitudinal_frequency_cm-1": 246, "lines": [{"frequency_cm-1": 180, "symmetry": "T2", "relative_intensity": 27, "raman_active": true, "kinetic_energy": "Ta 53%, Ge 35%"}, {"frequency_cm-1": 208, "symmetry": "T2", "relative_intensity": 100, "raman_active": true, "kinetic_energy": "Ge 49%, Ir 45%", "motion": "stretches Ir–Ge"}]}, "ground_state": {"method": "r²SCAN", "program": "dft", "energy_above_hull_meV_per_atom": 0, "magnetic_order": "none"}, "notes_on_the_results": {"notes": ["The Born charges, as means over directions and each element's atoms, are 4.30 for Ta, −6.03 for Ir and 1.72 for Ge. A flat surface's strongest phonon polariton, at which the permittivity is −1, lies at 244 cm⁻¹."]}, "run_times": {"this_property": ["r²SCAN DFPT Γ-point phonons, permittivity and Born charges with their ground state (3 atoms, 7×7×7 k-mesh, further k-points of its own for the field's response): 29 s on 4 vCPUs (Intel Xeon)."]}}